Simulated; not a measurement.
{"formula": "MgZnSnO4", "space_group": "Imma", "property": "electric field gradients and quadrupole couplings", "method": {"name": "r²SCAN", "program": "dft", "known_error": "In our tests on 74 crystals, 83 quadrupole couplings of various elements lay typically 10% from the measured ones, and within 25% four times in five, though small ones can be far off."}, "notes": ["The gradients are for atoms at rest. Vzz is the tensor's principal value of largest size. A coupling is the size of eQVzz/h, for the isotope's tabulated quadrupole moment Q (Stone, IAEA, INDC(NDS)-0833, 2021). A site's number counts its element's sites in the structure's order.", "Spin–orbit coupling is left out, which can move the gradients at and beside Sn. In our tests it moved some heavy elements' by next to nothing, and Bi's in Bi₂Se₃ by over half.", "The remaining notes are on the crystal's structure and ground state.", "The gap in r²SCAN is typically 20 to 30% too narrow, by our tests."], "caution": "Some of these results are doubtful; see the notes after them.", "values": {"sites": {"Mg": {"Vzz_1e21_V_per_m2": 0.82, "asymmetry": 0.02, "isotope": "25Mg", "quadrupole_coupling_size_MHz": 3.96, "highest_NQR_line_MHz": 1.19}, "Zn": {"Vzz_1e21_V_per_m2": -2.36, "asymmetry": 0.79, "Vzz_axis": "along b", "isotope": "67Zn", "quadrupole_coupling_size_MHz": 6.97, "highest_NQR_line_MHz": 1.91}, "Sn": {"Vzz_1e21_V_per_m2": -10.1, "asymmetry": 0.57}, "O1": {"Vzz_1e21_V_per_m2": 6.39, "asymmetry": 0.84, "isotope": "17O", "quadrupole_coupling_size_MHz": 3.95, "highest_NQR_line_MHz": 1.07}, "O2": {"Vzz_1e21_V_per_m2": -5.51, "asymmetry": 0.08, "isotope": "17O", "quadrupole_coupling_size_MHz": 3.41, "highest_NQR_line_MHz": 1.02}}}, "structure": {"cell": {"a": 6.007, "b": 6.22, "c": 8.587}, "sites": [["Mg", "4c", 0.25, 0.25, 0.25], ["Zn", "4e", 0, 0.25, 0.6409], ["Sn", "4a", 0, 0, 0], ["O", "8h", 0, 0.0193, 0.2363], ["O", "8i", 0.2337, 0.25, 0.0043]], "relaxed_in": "r²SCAN", "starting_structure": "a calculated one from the Alexandria database"}, "ground_state": {"method": "r²SCAN", "program": "dft", "energy_above_hull_meV_per_atom": 0, "magnetic_order": "none"}, "notes_on_the_results": {"notes": ["Where the asymmetry is near 1, Vzz's sign and axis say little."]}, "run_times": {"this_property": ["r²SCAN single point with electric field gradients (14 atoms, 6×6×6 k-mesh): 11 s on 4 vCPUs (AMD EPYC)."]}}